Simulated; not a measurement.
{"formula": "MgTiRhGa", "space_group": "F-43m", "property": "Raman spectrum", "method": {"name": "harmonic modes at Γ, from force constants, Born charges and Raman tensors by perturbation theory in r²SCAN, with Placzek's formula for a powder's areas at 532 nm and 300 K, off resonance", "program": "The DFT code, with our own scripts for the modes, their symmetries and their areas", "known_error": "In our tests on 40 insulators, half of 110 measured Raman lines were met within 1.4%, and nine in ten within 7%; the line of largest area was the one that is measured strongest in 8 of 10 crystals (whose spectra we took from memory), and no efficiency was set against a measured one."}, "notes": ["Strongest means of largest area. Widths aren't calculated, and a narrow line may stand taller.", "Polar modes are given at their transverse frequencies, with only the Raman area that is scattered within about 15 cm⁻¹ of those. Their longitudinal and oblique waves scatter at other frequencies, and are left out of the lines, the total and the shares.", "Stability away from Γ wasn't calculated.", "The remaining notes are on the crystal's structure and ground state.", "In an intermetallic compound, boride, carbide or silicide of a transition metal, the gap in r²SCAN can be too wide as well as too narrow."], "caution": "Some of these results are doubtful; see the notes after them.", "structure": {"cell": {"a": 6.202}, "sites": [["Mg", "4a", 0, 0, 0], ["Ti", "4c", 0.25, 0.25, 0.25], ["Rh", "4b", 0.5, 0.5, 0.5], ["Ga", "4d", 0.75, 0.75, 0.75]], "relaxed_in": "r²SCAN", "starting_structure": "a calculated one from the Open Quantum Materials Database"}, "values": {"lines_allowed_by_symmetry": 3, "strongest_line_cm-1": 209, "strongest_line_percent_of_area": 97, "strongest_line_efficiency_1e-9_per_cm_per_sr": 8800, "total_efficiency_1e-9_per_cm_per_sr": 9000, "lines": [{"frequency_cm-1": 167, "symmetry": "T2", "area_percent_of_strongest": 2, "kinetic_energy_and_motion": "Rh 51%, Ga 40%"}, {"frequency_cm-1": 209, "symmetry": "T2", "area_percent_of_strongest": 100, "kinetic_energy_and_motion": "Ti 54%, Ga 27%"}, {"frequency_cm-1": 341, "symmetry": "T2", "area_percent_of_strongest": "<1", "kinetic_energy_and_motion": "Mg 69%, Ti 26%"}], "optical_modes_by_where_symmetry_allows_them": {"Raman and infrared": "3T2"}, "mean_electronic_permittivity": 21.55}, "ground_state": {"method": "r²SCAN", "program": "dft", "energy_above_hull_meV_per_atom": 65, "magnetic_order": "none"}, "notes_on_the_results": {"notes": ["With a least direct gap of only 1.47 eV in r²SCAN, the Raman strengths are rough, and in our test a gap of 1.2 eV gave ZnO the wrong strongest line. They grow fast as a gap narrows, so any error in the gap shows in them, and a laser of 2.33 eV that is near the real gap, or above it, gives other strengths, by resonance."]}, "run_times": {"this_property": ["r²SCAN DFPT Γ-point phonons, permittivity and Born charges with their ground state (4 atoms, 7×7×7 k-mesh, further k-points of its own for the field's response): 22 s on 4 vCPUs (Intel Xeon).", "r²SCAN DFPT Raman tensors and χ⁽²⁾ with their ground state (4 atoms, 6×6×6 k-mesh, 8×8×8 k-mesh for the density and further k-points of its own for the field's response): 24 s on 16 vCPUs (Intel Xeon).", "Together these used 7.9 vCPU-minutes."]}}